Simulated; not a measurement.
{"formula": "Ca2Al2Sn2O9", "space_group": "Pbcn", "property": "point defect", "of": {"defect": "Sn on Ca's site"}, "method": {"name": "HSE06 supercell at one k-point, with the atoms held where r²SCAN left them after a search in PBEsol, and corrected for its size", "program": "VASP 6.6.1, with our DFT code for the band gap and the permittivities, and pydefect 0.10.1 for the correction"}, "notes": ["Charges from +2 to 0 were calculated, in a supercell of 120 atoms whose images lie 10.5 Å apart. There, at one mean-value k-point, away from Γ, VASP relaxed eleven defect structures with PBEsol, and then, with r²SCAN, the best at each charge that the defect held. A relaxation stops, often at its first step in the second functional, once it is predicted to gain under 4 meV more in the first or 8 meV in the second, and that gain is counted. One that runs out of steps may have up to 50 meV left. The size correction (after Kumagai and Oba) uses a static permittivity of 9.0 to 9.9 by axis.", "VASP then ran HSE06 on three of the defect's structures and on the perfect cell, with the atoms held. Those are the states that were stable in r²SCAN or might become so, and the hybrid hasn't tested any other charge. The valence-band top is the perfect cell's highest level, moved by r²SCAN's step from its k-point to the true top, and the gap of 4.8 eV is HSE06's by our DFT code. These values leave out spin–orbit coupling, which hardly changes the ground state's gap.", "Only the nearest neighbours are listed, so longer bonds may be left out.", "The remaining notes are on the crystal's structure and ground state.", "The gap in r²SCAN is typically 20 to 30% too narrow, by our tests."], "caution": "Some of these results are doubtful; see the notes after them.", "structure": {"cell": {"a": 8.995, "b": 5.5, "c": 14.914}, "sites": [["Ca", "8d", 0.0669, 0.1376, 0.1459], ["Al", "8d", 0.1568, 0.3093, 0.5286], ["Sn", "8d", 0.1554, 0.3661, 0.834], ["O", "4c", 0, 0.4732, 0.25], ["O", "8d", 0.0146, 0.2279, 0.9259], ["O", "8d", 0.1618, 0.3089, 0.4095], ["O", "8d", 0.1674, 0.0353, 0.7723], ["O", "8d", 0.2271, 0.4199, 0.0717]], "relaxed_in": "r²SCAN", "starting_structure": "a measured one from the Crystallography Open Database"}, "values": {"host_band_gap_eV": 4.84, "stable_charges": [2, 0], "further_charges_may_be_stable": true, "transition_levels": [{"charges": "+2/0", "above_valence_band_eV": 2.97, "below_conduction_band_eV": 1.87}]}, "ground_state": {"method": "r²SCAN", "program": "our DFT code", "energy_above_hull_meV_per_atom": 0, "magnetic_order": "none"}, "notes_on_the_results": {"notes": ["As the Fermi level rises through the gap, the defect's charge goes from +2 to 0. (+2/0) lies 2.97 eV above the valence-band top and 1.87 eV below the conduction-band bottom. It takes more than one electron at once (negative U), and there the charge +1 lies 0.12 eV higher. No negative state was found to be stable in the gap.", "Counting from the valence-band top, the study from r²SCAN's energies, in the same gap, has (+2/0) at 3.03 eV.", "At a charge of +2, it has 7 O at 2.08 to 2.44 Å, where Ca had 7 O at 2.30 to 2.61 Å. At a charge of 0, it has 7 O at 2.27 to 2.62 Å, where Ca had 7 O at 2.30 to 2.61 Å.", "No run was made at a negative charge, since the search stops where PBEsol shows no level of the defect's own for more electrons, so such a state isn't ruled out.", "HSE06 often makes so wide a gap too narrow, by a few tenths of an eV or, in the widest, by over 2 eV, so levels may lie further from one edge or both than is given, and one just inside the true gap may be missed."], "on_the_method": {"known_error": "This sort of defect wasn't checked systematically, but donors' levels deeper than 0.1 eV were 0.3 eV from measured ones on average, and anion vacancies' 0.5 eV."}}, "run_times": {"this_property": ["Our DFT code, HSE06 single point with band energies (60 atoms, 8 k-points, bands at 1 k-point): 2.9 min on 32 vCPUs (Intel Xeon).", "Our DFT code, r²SCAN single point with band energies (60 atoms, 30 k-points, bands at 4 k-points): 17 s on 16 vCPUs (Intel Xeon).", "Our DFT code, r²SCAN DFPT Γ-point phonons, permittivity and Born charges with their ground state (60 atoms, 12 k-points, further k-points of its own for the field's response): 10 s on one H100 GPU.", "pydefect, finite-size charge corrections, 10 runs: 2 to 3 s each on 4 vCPUs (AMD EPYC), summing to 23 s.", "Its runs, timed or not, include those on the perfect crystal, and the semilocal search for the defect's structures."]}}